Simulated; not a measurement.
{"formula": "LiFePO4", "space_group": "Pnma", "property": "relaxed structure and ground state", "method": {"name": "BLYP", "program": "dft", "in_general": "The crystal is relaxed with density functional theory in a plane-wave PAW code, using BLYP, a GGA functional, with spin. DFT starts from a learned potential's guess (PET-MAD or PET-OMat) where that lies near the starting structure, and from the starting structure too where the guess goes far. A few collinear magnetic orders are tried wherever a moment survives, and the relaxation keeps the starting symmetry unless such an order lowers it. All this is at 0 K, for perfectly ordered crystals, without zero-point energy, spin–orbit coupling, a Hubbard U or long-range dispersion forces."}, "structure": {"cell": {"a": 10.565, "b": 6.08, "c": 4.778}, "sites": [["Li", "4a", 0, 0, 0], ["Fe", "4c", 0.2156, 0.25, 0.4787], ["P", "4c", 0.4034, 0.25, 0.9248], ["O", "4c", 0.0389, 0.25, 0.7055], ["O", "4c", 0.404, 0.25, 0.247], ["O", "8d", 0.1678, 0.5459, 0.2943]], "relaxed_in": "BLYP", "starting_structure": "a measured one from the Crystallography Open Database", "before_relaxation": {"space_group": "Pnma", "cell": {"a": 10.336, "b": 6.006, "c": 4.693}, "sites": [["Li", "4a", 0, 0, 0], ["Fe", "4c", 0.2178, 0.25, 0.4749], ["P", "4c", 0.4051, 0.25, 0.9184], ["O", "4c", 0.0426, 0.25, 0.7055], ["O", "4c", 0.4029, 0.25, 0.2431], ["O", "8d", 0.1657, 0.5468, 0.285]]}}, "values": {"volume_Å3_per_atom": 10.96, "density_g_per_cm3": 3.41, "formation_energy_eV_per_atom": -2.002, "band_gap_eV": 0.48, "least_direct_gap_eV": 0.48, "magnetic_order": "antiferromagnetic", "net_spin_moment_μB_per_formula_unit": 0.0, "largest_atomic_spin_moment_μB": 3.31}, "measured": ["Measured at 293 K: a = 10.336 Å, b = 6.006 Å and c = 4.693 Å (Janssen et al., Chemistry of Materials, 2013; COD 4001845). The relaxed volume is 5.3% larger. In the measured cell, the relaxed fractional coordinates put every atom within 0.05 Å of its measured place."], "notes_on_the_results": {"notes": ["Relaxed LiFePO₄: space group Pnma, 28 atoms in the primitive cell, 10.96 Å³ per atom, 3.41 g/cm³", "Neighbours: Li has 6 O (2 at 2.11, 2 at 2.19 and 2 at 2.28 Å) [LiO₆ octahedron, angles 70 to 110°]. Fe has 6 O at 2.07 to 2.31 Å [FeO₆ octahedron, uneven bonds, angles 65 to 121°]. P has 4 O (1 at 1.54, 1 at 1.56 and 2 at 1.58 Å). O1 has 1 P at 1.56 Å, 2 Li at 2.11 Å and 1 Fe at 2.16 Å. O2 has 1 P at 1.54 Å, 2 Li at 2.19 Å and 1 Fe at 2.28 Å. O3 has 1 P at 1.58 Å, 2 Fe at 2.07 and 2.31 Å and 1 Li at 2.28 Å. The shortest Li–Li distance is 3.04 Å, Li–Fe 3.37 Å and Fe–Fe 3.93 Å.", "Formation energy: −2.002 eV per atom, from bcc Li (space group Im-3m), ferromagnetic bcc Fe (space group Im-3m), black P (space group Cmce; measured enthalpies usually start from red P or else from white P, which lies higher) and O₂ molecules.", "Magnetism: antiferromagnetic, with no net moment. Spins are opposed in all of the Fe–Fe pairs at 3.93 Å and in none at 4.78 Å. The spins form alternating (010) layers, 3.0 Å apart. The moments within atomic spheres, whose radii are about 0.4 of each atom's shortest bond and so grow with it, are Fe ±3.31, O1 ±0.03 μB.", "This is the lowest state found from 14 collinear starts. On the structure relaxed from parallel spins, rougher runs with fewer k-points give the states these energies in meV per Fe, by the share of Fe–Fe pairs that are opposed: this order (all at 3.93 Å, all at 5.49 Å and none at 5.72 Å), −25; half at 3.93 Å, half at 5.49 Å and none at 5.72 Å, −18.8; half at 3.93 Å, half at 5.49 Å and half at 5.72 Å, −18.4; all at 3.93 Å, none at 5.49 Å and all at 5.72 Å, −18.4; parallel, 0. With each relaxed and with the full k-points, this state lies 26 meV per Fe below parallel spins. The list leaves out further states, from −18.1 up.", "Band gap (BLYP): 0.48 eV, direct, at the zone-boundary point k = (0, 0.5, 0.5). Here k is in the reciprocal axes of the conventional cell."]}, "run_times": {"this_calculation": ["The learned potential PET-OMat, first guess at the structure, which DFT may not use (28 atoms): 9 s on 4 vCPUs (Intel Xeon).", "BLYP single point, 9 runs (28 atoms): from 8 s (40 k-points, light settings) to 2.5 min (40 k-points, spin-polarised, light settings) on 4 vCPUs, summing to 5.2 min.", "BLYP single point, 11 runs (spin-polarised): from 7 s (56 atoms, 20 k-points, light settings) to 33 s (56 atoms, 24 k-points, light settings) on 16 vCPUs, summing to 2.9 min.", "BLYP relaxation, 2 runs (28 atoms, spin-polarised): 59 s (72 k-points, 6 steps) and 2.4 min (90 k-points, 10 steps) on 16 vCPUs.", "BLYP single point with band energies, 2 runs (28 atoms, 126 k-points, spin-polarised): 31 s (bands at 22 k-points) and 52 s (bands at 103 k-points) on 16 vCPUs (AMD EPYC).", "Together these used 2.4 vCPU-hours."]}}